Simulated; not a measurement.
{"title": "A matched pair for the selective deposition of Ru: Ru(dmbd)(CO)₃, with pyridine as the inhibitor, on Cu(111) and on SiOCH", "precursor": "Ru(dmbd)(CO)₃ [tricarbonyl(2,3-dimethylbutadiene)ruthenium]", "inhibitor": "pyridine", "co-reactant": "H₂ [hydrogen]", "series": ["Selective deposition: each precursor, after pyridine, on two surfaces. The first is bare Cu(111), and the second is methylated amorphous SiO₂ (a model of SiOCH), with 2.8 Si–CH₃ and 1.4 OH per nm²", "Selective deposition: Ru(dmbd)(CO)₃ [tricarbonyl(2,3-dimethylbutadiene)ruthenium], after each inhibitor, on two surfaces. The first is bare Cu(111), and the second is methylated amorphous SiO₂ (a model of SiOCH), with 2.8 Si–CH₃ and 1.4 OH per nm²"], "method": "Plane-wave PAW DFT, on periodic slabs. Learned potentials quenched any glass and proposed the poses and paths, and r²SCAN+rVV10 refined the lowest, so it gives the structures, bond lengths and charges. The other functionals' energies are single points on those structures, with hybrids only where the slab has a gap. A lower pose or path may exist, and only a few sorts of first reaction were searched. On a layer those were up to three sorts at what is left of the surface, and one attack on the inhibitor.", "known_errors": "Such calculations failed our test of whether they predict a measured selectivity. A kinetic rule, which we fixed beforehand, turned their energies into a call of growth on one surface, on the other, or with no selectivity. It was right for 22 of 50 published cases (44%), where always saying “no selectivity” is right for 25. Of the 25 selective cases it got 6 and had 3 backwards, and it called 9 of the other 25 selective. Where all the functionals agreed it was right for 19 of 38. On 24 further cases it got 11, as does that same guess. This tests the slabs, the energies and that rule together, and says nothing of any one energy's accuracy. The simpler comparisons of rates that are given here weren't tested themselves, and neither they nor the methods' agreement should be read as a forecast of whether or where a film grows. Each surface is one small, ideal patch, which is taken to stay as it is. A rate is that of the most reactive site that was found, however scarce, so a face with few such sites can seem as reactive as one with many. Steps, grain boundaries, dirt, later reactions, the precursor's decomposition in the gas and the growth of nuclei are left out, so a ratio of first steps' rates isn't a film's selectivity. This method's transition states missed our check against measurements: r²SCAN+rVV10 put 18 of 19, mostly of small molecules on silicon and metals, lower against the gas than experiments do, and was off by 0.38 eV on average (76% of their mean size, or 3.7 decades in a rate at 250 °C), and rev-vdW-DF2 by 0.30 eV (59%). A second check judged r²SCAN+rVV10's mean errors by pass marks that we fixed beforehand. Its measurements are mostly of small molecules, and its desorptions mostly of weakly bound ones, near 200 K. The 55 free-energy barriers to desorption from metals were 22% off, mostly too high, which passes, but is no better than guessing one value for all (rev-vdW-DF2 was 30% off, mostly too low, and misses). Without Au and Ag r²SCAN+rVV10's error is 32%, which would miss. The 31 on bare oxides and graphite were 18% off, which passes (rev-vdW-DF2 was 29% off, and misses). The 20 prefactors of desorption were 1.5 decades off, mostly too high, which only just passes, but is no better than guessing one value for all. The 16 free-energy barriers to a first reaction on metals were 26% off, mostly too low, which misses (rev-vdW-DF2 was 26% off, mostly too low, and misses). The 14 free-energy barriers to a layer's decomposition on metals were 51% off, mostly too high, which misses, and is no better than guessing one value for all (rev-vdW-DF2 was 50% off, and misses). The worst was four times too high, in a perfect layer that left its fragments no free site, and 3 more layers gave no value. The 10 chances that a precursor reacts at a collision were 4.2 decades off, too high in 8, which misses, and is no better than guessing one value for all (rev-vdW-DF2 was 4.0 decades off, too high in 8, and misses). About half of those references are our estimates from the dose that saturates a face, whereas the calculation is for its best site. The 12 chances that H₂ or CH₄ reacts at a collision with a metal were 1.6 decades off, too high in 12, which passes (rev-vdW-DF2 was 1.0 decades off, too high in 10, and passes). The 43 full layers' densities were 27% off, which misses. On metals the outcome was right for 42 of 43 molecules that react on heating, and 18 of 27 that leave whole, which misses. Another 5 of its slowest cases hadn't ended. No rate was checked for a precursor of Mo, Ru or Hf, on a native oxide, or for any precursor on a layer. The SiOCH slab may not be in its lowest form. ", "definitions": "Energies are electronic ones, in eV, with no zero-point term. A binding energy, a top and a reaction energy count from the surface and the molecule apart, and are negative where they lie lower. A reaction's top is its highest saddle, or what stands in for one, and its products may lie higher still. Its barrier is that top above the whole molecule's bound state, as it's given. No barrier was searched between that state and the gas or a path's start, so the desorption barrier is taken as the binding's size. A reaction's values are those of the site where its path was followed, and its product may lie lower at another. A table of the fastest reaction's rates takes each method's own fastest at each temperature. But on a layer each reaction's way in from the gas was followed too, and gives the top where it's the harder step. A layer's loss counts from the intact layer, with any co-reactant apart. It's that of one of the better-held molecules, so a weaker one may go sooner, and the last ones later. A method that has no value for it is given r²SCAN+rVV10's in the fates. Those and the uptakes are a freshly dosed layer's, before any co-reactant. A star marks what is bound to the surface, and ·H a molecule or ligand that has taken up a hydrogen.", "rates": {"about": "Rates are by transition-state theory, from each named method's energies on r²SCAN+rVV10's structures, with a value for each temperature. The spread is the range of the methods' logarithms. rev-vdW-DF2 and optB88-vdW are close kin, so their agreement shows little. Gases are ideal, with their translation, rigid rotation, symmetry number and spin. Calculated vibrations are r²SCAN+rVV10's harmonic ones, of the whole molecule and of the surface's light atoms that it engages. A small imaginary one counts as real, and any under 50 cm⁻¹ is raised to that. Estimated vibrations come from a rule of ours, which turns a gas's rigid motions into soft vibrations and is fitted to calculated ones, so their prefactors are only typical ones. On 919 calculated states, most of them outside that fit, it misses the free energy's thermal part by 12% on average (about 13-fold in a rate at 280 °C), and by far more with bulky ligands, so it's shifted to match a like calculated state where there is one. For a bulky precursor that is bonded or reacting on an insulator's layer, that shift instead comes from fits of ours to how tightly its structure is held, made on about 4,000 calculated states. With each face left out in turn, they miss those states' thermal part by 5% on average (about threefold in a rate at 250 °C). They're less sure in the most crowded states, and at a top that is no saddle. On a conductor's layer the same fits are used, and are less sure, since they were made on insulators. They're corrected there by half of their mean miss on the clean face, for that precursor or else for others. Every site is taken to cover 0.2 nm², to match the calculated one, to ignore its neighbours and to trap each molecule that strikes it while it's empty. Desorption follows from that by detailed balance. “At once” marks a constant over kT/h, about 10¹³ s⁻¹, where this theory fails and no spread is given. A reaction's rate is how fast an unreacted site is converted for good, if that were its only reaction. A product can fall back until its by-product leaves, or until a further step uses it up, which is assumed to take a second. Only the time that a site spends unreacted is counted, so a rate can exceed that step's. A layer's group that leaves as a molecule counts as lost only once it's in the gas. An H atom that splits off an arriving molecule on a metal is assumed not to return. The rate includes the wait for a molecule, so it can't exceed the collisions, and methods that all reach that limit may still differ on the barrier. Tunnelling, other conformers and a weakly bound molecule's free gliding are left out, so the spread isn't the whole error. These are single steps on an ideal face, and not rates of growth.", "celsius": [150, 250, 350], "pressures_Pa": {"precursor": 10, "inhibitor": 100, "co-reactant": 100}}, "surfaces": {"Cu(111)": {"is": "bare Cu(111)", "work_function_eV": {"r²SCAN+rVV10": 4.93}}, "SiOCH": {"is": "methylated amorphous SiO₂ (a model of SiOCH), with 2.8 Si–CH₃ and 1.4 OH per nm²", "note": "This is one patch of 1.5 nm² of one glass, whose sites differ from each other and from other patches'. It has strained small rings, and hollows about 5 Å deep. Its methyls are all on top, where a real low-k film also has them inside, and often pores.", "slab's_band_edges_from_the_vacuum_eV": {"r²SCAN+rVV10": {"highest_filled": -7.73, "lowest_empty": -1.43}, "HSE06-D3(BJ)": {"highest_filled": -8.57, "lowest_empty": -1.24}}}}, "precursor_on_the_clean_surfaces": {"SiOCH": {"cell": "1.45 nm², 109 atoms before the gas, 1×1 k-points and 540 eV", "whole_molecule": {"held_by": "1 hydrogen bond between its O and the face's H", "shortest_distances_Å": {"its O to the face's H": 2.14}, "bader_charge_of_the_bound_molecule_e": 0.0, "binding_energy_eV": {"r²SCAN+rVV10": -0.69, "rev-vdW-DF2": -0.59, "optB88-vdW": -0.89, "HSE06-D3(BJ)": -0.77, "ωB97M-V": -0.72, "spread": "0.30 eV (43%)"}, "vibrations": "calculated", "desorption": {"log10_rate_constant_per_second": {"r²SCAN+rVV10": [11.8, "at once", "at once"], "rev-vdW-DF2": [12.9, "at once", "at once"], "optB88-vdW": [9.3, 11.1, 12.3], "HSE06-D3(BJ)": [10.8, 12.3, "at once"], "ωB97M-V": [11.3, 12.7, "at once"], "spread": [3.6, null, null]}}}, "fastest_reaction_by_r²SCAN+rVV10_at_250_C": {"equation": "O–H* + Ru(dmbd)(CO)₃ → O–Ru(CO)₃(dmbd·H)*", "doubts": ["Some of these results are doubtful; see the notes after them."], "sort": "addition of the face's O–H to its dmbd ligand and its Ru", "lengths_at_its_top_Å": {"O–H, parting": 1.56, "H–C, forming": 1.22, "Ru–O, forming": 2.97}, "bader_charge_of_the_gas's_atoms_at_its_end_e": 0.7, "reaction_energy_eV": {"r²SCAN+rVV10": -0.7, "rev-vdW-DF2": -0.55, "optB88-vdW": -0.91, "HSE06-D3(BJ)": -0.66, "ωB97M-V": -0.73, "spread": "0.36 eV (51%)"}, "vibrations": "calculated", "log10_prefactor_per_second_at_250_C": 12.1, "notes_on_the_results": {"doubts": ["By r²SCAN+rVV10 at 250 °C its product mostly falls back, so its rate rests on the assumed further step, and would be higher if that is quicker.", "A path with a saddle 0.34 eV lower was passed over, for its poorer product or its other stages."]}}, "other_reactions": [{"equation": "Ru(dmbd)(CO)₃ → Ru(dmbd)(CO)₂* + CO", "r²SCAN+rVV10": {"reaction_energy_with_the_by_product_in_the_gas_eV": 1.06}}]}, "Cu(111)": "It isn't given here."}, "inhibitor_on_the_clean_surfaces": {"Cu(111)": {"cell": "0.88 nm², 64 atoms before the gas, 4×4 k-points and 510 eV", "whole_molecule": {"held_by": "1 bond between its N and the face's Cu", "shortest_distances_Å": {"its N to the face's Cu": 2.07}, "bader_charge_of_the_bound_molecule_e": 0.04, "binding_energy_eV": {"r²SCAN+rVV10": -0.98, "rev-vdW-DF2": -0.78, "optB88-vdW": -0.84, "spread": "0.20 eV (20%)"}, "vibrations": "calculated", "desorption": {"log10_prefactor_per_second_at_250_C": 16.4, "log10_rate_constant_per_second": {"r²SCAN+rVV10": [6.1, 8.1, 9.4], "rev-vdW-DF2": [8.5, 10.0, 11.0], "optB88-vdW": [7.7, 9.4, 10.5], "spread": [2.4, 1.9, 1.6]}}}, "fastest_reaction_by_r²SCAN+rVV10_at_250_C": {"equation": "pyridine → C₅H₄N* + H*, by C–H scission", "doubts": ["Some of these results are doubtful; see the notes after them."], "sort": "scission of one of its C–H bonds", "lengths_at_its_top_Å": {"C–H, parting": 1.57}, "bader_charge_of_the_gas's_atoms_at_its_end_e": -0.69, "reaction_energy_eV": {"r²SCAN+rVV10": -0.76, "rev-vdW-DF2": -0.35, "optB88-vdW": -0.32, "spread": "0.44 eV (58%)"}, "vibrations": "calculated", "log10_prefactor_per_second_at_250_C": 12.6, "notes_on_the_results": {"doubts": ["By r²SCAN+rVV10 at 250 °C its H could return within a second, so its rate holds only if that H is carried off."]}}}, "SiOCH": {"cell": "1.45 nm², 109 atoms before the gas, 1×1 k-points and 540 eV", "whole_molecule": {"held_by": "1 hydrogen bond between its N and the face's H", "shortest_distances_Å": {"its N to the face's H": 1.63}, "bader_charge_of_the_bound_molecule_e": 0.08, "binding_energy_eV": {"r²SCAN+rVV10": -0.84, "rev-vdW-DF2": -0.81, "optB88-vdW": -0.98, "HSE06-D3(BJ)": -0.92, "ωB97M-V": -0.82, "spread": "0.17 eV (20%)"}, "vibrations": "calculated", "desorption": {"log10_prefactor_per_second_at_250_C": 16.6, "log10_rate_constant_per_second": {"r²SCAN+rVV10": [7.7, 9.4, 10.6], "rev-vdW-DF2": [8.1, 9.7, 10.8], "optB88-vdW": [6.1, 8.1, 9.4], "HSE06-D3(BJ)": [6.7, 8.6, 9.9], "ωB97M-V": [8.0, 9.6, 10.7], "spread": [2.0, 1.6, 1.4]}}}, "reactions": "None was found, of the sorts that are searched."}}, "inhibitor_layers": {"Cu(111)": {"form": "a layer of C₅H₄N from pyridine, held by N–Cu and C–Cu bonds (pyridine → C₅H₄N* + ½ H₂)", "molecules_in_the_cell": 7, "molecules_per_nm2": 4.7, "height_Å": 5.3, "bonds_to_the_face": {"C–Cu": {"for_each_molecule": 1.7, "mean_Å": 2.06}, "N–Cu": {"for_each_molecule": 1.0, "mean_Å": 2.0}}, "share_of_the_face_hidden_from_above": 0.95, "widest_opening_from_above_Å": 1.0, "widest_opening_with_one_missing_Å": 2.7, "energy_of_adding_the_first_eV": {"r²SCAN+rVV10": -0.44, "rev-vdW-DF2": -0.2, "optB88-vdW": -0.22, "spread": "0.24 eV (55%)"}, "loss_by_H₂": {"equation": "C₅H₄N* + H₂ → pyridine + H*", "reaction_energy_with_the_by_product_in_the_gas_eV": {"r²SCAN+rVV10": -0.02, "rev-vdW-DF2": -0.15, "optB88-vdW": 0.01, "spread": "0.16 eV"}, "vibrations": "calculated", "log10_rate_per_molecule_per_second": {"r²SCAN+rVV10": [-3.8, -2.4, -1.3], "rev-vdW-DF2": [-5.6, -3.7, -2.5], "optB88-vdW": [-6.6, -4.6, -3.2], "spread": [2.8, 2.2, 1.9]}, "notes_on_the_results": {"doubts": ["This is of H₂'s binding. No bound state of the whole molecule was found."]}}, "notes_on_the_results": {"doubts": ["At 200 °C, with the inhibitor at 100 Pa and what it gives off at 0.1 Pa, this layer's free energy is about 0.8 eV a cell above that of a layer of 2 molecules, by r²SCAN+rVV10 and a lone molecule's thermal terms. So it would fill only with more of the inhibitor, or less of that gas."]}}, "SiOCH": {"no_layer": "No layer was built, since by r²SCAN+rVV10 the whole molecule leaves within a second even at 100 °C, and no reaction that was found would leave a lasting product within an hour at 1 kPa and up to 400 °C."}}, "precursor_on_a_full_layer": {"Cu(111)": {"note": "These take the layer as given, though r²SCAN+rVV10 doesn't show it to stay at 350 °C.", "cell": "1.48 nm², with 178 atoms in the slab and its layer, 2×2 k-points and a cutoff of 540 eV", "whole_molecule": {"held_by": "no bond or hydrogen bond, going by distances", "shortest_distances_Å": {"its C to an inhibitor's H": 2.68}, "height_of_its_Ru_above_the_undisturbed_layer's_highest_heavy_atom_Å": 3.8, "bader_charge_of_the_bound_molecule_e": -0.01, "binding_energy_eV": {"r²SCAN+rVV10": -0.52, "rev-vdW-DF2": -0.44, "optB88-vdW": -0.65, "spread": "0.21 eV (40%)"}, "vibrations": "estimated", "desorption": {"log10_rate_constant_per_second": {"r²SCAN+rVV10": ["at once", "at once", "at once"], "rev-vdW-DF2": ["at once", "at once", "at once"], "optB88-vdW": [12.0, "at once", "at once"]}}}}}, "precursor_on_a_layer_with_one_molecule_missing": {"Cu(111)": {"note": "These take the layer as given, though r²SCAN+rVV10 doesn't show it to stay at 350 °C.", "cell": "1.48 nm², with 168 atoms in the slab and its layer, 2×2 k-points and a cutoff of 540 eV", "not_searched": ["The products of scission of its Ru–dmbd bond didn't keep their bonds as DFT relaxed them."], "whole_molecule": {"held_by": "no bond or hydrogen bond, going by distances", "shortest_distances_Å": {"its O to an inhibitor's H": 2.38}, "height_of_its_Ru_above_the_undisturbed_layer's_highest_heavy_atom_Å": 2.5, "bader_charge_of_the_bound_molecule_e": -0.04, "binding_energy_eV": {"r²SCAN+rVV10": -0.92, "rev-vdW-DF2": -0.77, "optB88-vdW": -1.08, "spread": "0.31 eV (34%)"}, "vibrations": "estimated", "desorption": {"log10_rate_constant_per_second": {"r²SCAN+rVV10": [8.8, 10.7, 11.9], "rev-vdW-DF2": [10.6, 12.1, "at once"], "optB88-vdW": [6.8, 9.1, 10.6], "spread": [3.8, 3.0, null]}}}, "fastest_reaction_by_r²SCAN+rVV10_at_250_C": {"equation": "Ru(dmbd)(CO)₃ → Ru(dmbd)(CO)₂* + CO*", "doubts": ["Some of these results are doubtful; see the notes after them."], "sort": "scission of its Ru–CO bond", "reaction_energy_eV": {"r²SCAN+rVV10": -0.37, "rev-vdW-DF2": -0.09, "optB88-vdW": -0.31, "spread": "0.28 eV (76%)"}, "vibrations": "estimated", "log10_prefactor_per_second_at_250_C": 12.0, "notes_on_the_results": {"doubts": ["Its saddle wasn't followed down to the reactants and the products."]}}}}, "comparison": {"about": "These are calculated steps on ideal slabs, and no forecast of whether or where a film grows, even where the methods agree. A rule that we built on such steps called 22 of 50 published cases of selective deposition rightly (44%), where always saying “no selectivity” gets 25. What follows comes from the same states as the rates above. The precursor's uptake is how often an empty site gains it for at least a second. Where the bound molecule stays that long, every collision is assumed to count, less any that a calculated saddle before that state turns back. Otherwise it's the collisions times the chance of its likeliest reaction that leaves its central atom there. It has a range where a product can fall back or carry that atom off, or where the whole molecule, if it ignored its neighbours, would fill most sites but leaves within a second, as the further step that uses that state up takes a second or no time. Where r²SCAN+rVV10 has a by-product leave within that second, its calculated exit is the further step, and gives no range. By our own criterion the inhibitor stays where a lone molecule takes the layer's form within 100 s at 100 Pa, and then can't return to the gas within a second. A form that loses an H to a metal, or an acidic one to a bare metallic nitride's N or a metal's adsorbed O (whose hop to the metal is assumed), stays instead unless it's over 0.2 eV uphill in free energy, with that H adsorbed or gone as H₂ at 0.1 Pa, and always where we lack the H's energy. The layer is then taken to be complete, unless heat removes one of its molecules, or takes one over the top of a scission on a metal (other than a β hydrogen's), within a second, which may only thin it, and the precursor then has no rate. Nor has it where a form that wouldn't last crosses such a top, or loses one of two fragments other than H, sooner than it returns to the gas. Otherwise, where no form stays the surface is taken to be clean, though a few molecules may still break there, and where only another form does, whose layer wasn't calculated, the precursor has no rate. A layer is full by our own cut-off on what a further molecule gains, and a missing molecule's site is as it was before the inhibitor came. Further bonds, cross-links and reactions of a molecule's leftover ligands are left out, and only a few sorts of loss were searched. A form that has given off a by-product is assumed not to return, though on a hydroxylated oxide it might, by taking a neighbouring OH's proton.", "the_inhibitor's_fate": {"Cu(111)": {"note": "These leave out its decomposition, which has no calculated rate.", "r²SCAN+rVV10": ["stays but may not fill its layer", "stays only if its by-product can't return", "doesn't stay"], "rev-vdW-DF2": ["doesn't stay", "doesn't stay", "doesn't stay"], "optB88-vdW": ["doesn't stay", "doesn't stay", "doesn't stay"]}, "SiOCH": {"r²SCAN+rVV10": ["doesn't stay", "doesn't stay", "doesn't stay"], "rev-vdW-DF2": ["doesn't stay", "doesn't stay", "doesn't stay"], "optB88-vdW": ["doesn't stay", "doesn't stay", "doesn't stay"], "HSE06-D3(BJ)": ["doesn't stay", "doesn't stay", "doesn't stay"], "ωB97M-V": ["doesn't stay", "doesn't stay", "doesn't stay"]}}, "at_250_C": {"the inhibitor": "By r²SCAN+rVV10, on Cu(111) the inhibitor stays only if its by-product can't return, and on SiOCH it doesn't stay. On Cu(111) the layer's form lasts only if the H that it loses is carried off. On Cu(111) H₂ removes a better-held molecule of the layer in about 10^2 s (C₅H₄N* + H₂ → pyridine + H*, +0.0 eV). What that leaves can differ from the calculated gap. On Cu(111) the full layer's free energy is about 1.2 eV a cell above that of the clean face, with its by-product at 0.1 Pa, so it may not fill. On Cu(111) no rate is given for the layer's loss by heat. By rev-vdW-DF2 and optB88-vdW, on Cu(111) it doesn't stay."}}}